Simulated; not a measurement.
{"formula": "RbGdSe2", "space_group": "P6_3/mmc", "property": "magnetic ground state among collinear orders", "method": {"name": "r²SCAN+rVV10", "program": "dft", "known_error": "On compounds whose moments are Gd's in our tests, it told rightly whether a magnet has a net moment or is an antiferromagnet in 74 of 88, and gave a net moment to 14 of the 68 antiferromagnets. Its competing phases and elements may have used any of our builds. Put on one zero, their energies agreed within 0.13 meV per atom in nine of ten, but about one magnetic run in fifty ended in another state."}, "notes": ["The moments are spins alone, and a site's is that within a sphere whose radius is about 0.4 of its atom's shortest bond.", "The gap in r²SCAN+rVV10 is typically 20 to 30% too narrow, by our tests.", "The nearest spins form triangles, whose three spins can't all be opposed. So a non-collinear order, which this search leaves out, may be lower."], "caution": "Some of these results are doubtful; see the notes after them.", "values": {"magnetic_order": "antiferromagnetic", "kind_of_order_is_decided_in_this_method": true, "net_moment_μB_per_formula_unit": 0.0, "site_moments_μB": {"Gd": [6.99, -6.99]}, "list_of_orders": [{"order": "the ground state's order (spins opposed in 2/3 of the Gd–Gd pairs at 4.24 Å, 2/3 at 7.34 Å and all at 7.91 Å)", "energy_meV_per_magnetic_atom": -1.9}, {"order": "spins opposed in 2/3 of the Gd–Gd pairs at 4.24 Å, 2/3 at 7.34 Å and half at 7.91 Å", "energy_meV_per_magnetic_atom": -1.9}, {"order": "spins opposed in 2/3 of the Gd–Gd pairs at 4.24 Å, 2/3 at 7.34 Å and none at 7.91 Å", "energy_meV_per_magnetic_atom": -1.9}, {"order": "spins opposed in 2/3 of the Gd–Gd pairs at 4.24 Å, 1/3 at 7.34 Å and none at 7.91 Å", "energy_meV_per_magnetic_atom": -1.8}, {"order": "parallel spins", "energy_meV_per_magnetic_atom": 0}]}, "structure": {"cell": {"a": 4.235, "c": 15.826}, "sites": [["Rb", "2c", "1/3", "2/3", 0.25], ["Gd", "2a", 0, 0, 0], ["Se", "4f", "1/3", "2/3", 0.5995]], "relaxed_in": "r²SCAN+rVV10", "starting_structure": "a calculated one from the Alexandria database"}, "ground_state": {"method": "r²SCAN+rVV10", "program": "dft", "energy_above_hull_meV_per_atom": 0}, "notes_on_the_results": {"notes": ["By their coarse meshes of k-points, the list's energies can be several meV off.", "Spins are opposed in 2/3 of the Gd–Gd pairs at 4.24 Å. The spins form alternating (102) layers, 3.3 Å apart.", "This is the lowest state found from eight collinear starts. The list's distances and energies, per Gd, are from rougher runs with fewer k-points, on the structure relaxed from parallel spins. With the full k-points, and relaxed only where that promised a gain, this state lies 1.7 meV per Gd below parallel spins. Relaxing this order promised next to no gain, so its structure is the one to which the parallel start relaxed. The list leaves out further states, from −1.8 up."]}}